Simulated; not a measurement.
{"formula": "Mg2TiO4", "space_group": "P4_122", "property": "a calculation that gave no result", "of": {"calculation": "a search for hops in a learned potential", "settings": {"ion": "O", "by": "interstitial"}}, "method": {"name": "a search for hops in a learned potential, for the crystal as relaxed in r²SCAN", "program": "UPET 0.3.1, and the DFT code"}, "notes": ["The remaining notes are on the crystal's structure and ground state.", "In a wide-gap oxide of Ti, V, Nb, Ta, Mo or W, the gap in r²SCAN is typically 0 to 15% below the measured edge of absorption, by our tests."], "structure": {"cell": {"a": 5.978, "c": 8.396}, "sites": [["Mg", "4a", 0, 0.2485, 0], ["Mg", "4c", 0.2521, 0.2521, 0.375], ["Ti", "4b", 0.5, 0.2365, 0], ["O", "8d", 0.0266, 0.2627, 0.7523], ["O", "8d", 0.2607, 0.4831, 0.9834]], "relaxed_in": "r²SCAN", "starting_structure": "a calculated one from the Materials Cloud three-dimensional crystals database, as copied in the data set Massive Atomic Diversity"}, "ground_state": {"method": "r²SCAN", "program": "dft", "energy_above_hull_meV_per_atom": 5, "magnetic_order": "none"}, "notes_on_the_results": {"notes": ["No barrier is given for interstitial O, since the learned potential PET-MAD lets the extra O bond to another, as a neutral atom would and an ion wouldn't, so it may have missed the ion's own hops. So DFT had no sound path to calculate. The search ran in the learned potential PET-MAD, in a supercell of 56 atoms that repeats every 8.5 Å, with the crystal's lattice held. The interstitial and its saddles were then relaxed again in a cell of 280 atoms (15.8 Å), whose energies are given. The potential has no notion of charge. The interstitial can rest in several forms. Form A is a pair of O atoms 1.49 Å apart that share one O1 site. Form B, which is 0.04 eV higher, is at (0.30, 0.07, 0.10), with 1 Ti at 1.96 Å, 2 Mg at 2.05 to 2.27 Å and 1 O at 1.50 Å. Form C, which is 0.18 eV higher, is at (0.47, 0.12, 0.24), with 2 Mg at 1.99 to 2.03 Å, 1 Ti at 2.09 Å and 1 O at 1.49 Å. Form D, which is 0.19 eV higher, is a pair of O atoms 1.51 Å apart that share one O1 site. Form E is 0.24 eV higher and F is 0.32 eV higher. Energies are counted from the interstitial's lowest form. The interstitial's lowest hops are one from form A to form B, of 0.80 Å, with its saddle at 0.24 eV; one from form A to form D, of 1.08 Å along ⟨111⟩, at 0.35 eV; one from form A to form D, in which 3 atoms move, but not in step, by 2.28, 0.81 and 0.80 Å, at 0.35 eV; one from form B to form D, in which 2 atoms move together, by 1.19 and 0.85 Å, at 0.36 eV; one from form A to form D, in which 3 atoms move, but not in step, by 1.83, 0.81 and 0.80 Å, at 0.36 eV. Of 59 candidate hops, 38 were followed to a saddle. The search dropped 6 of the 59 beforehand, for lying over about 5 eV halfway or for sliding to another resting place. As the potential relaxes them, without DFT, the hops that it followed to a saddle cross the crystal along c at 0.36 eV. That figure doesn't count as a value. Every barrier, place, length and energy here, but the perfect crystal's, comes from structures that the learned potential relaxed and DFT didn't. In the supercell the potential has 0.37 eV for the saddle that limits its own easiest path, and on the same structures, with no atom moved, a second potential, PET-OMat, has 0.34 eV."]}, "run_times": {"this_calculation": ["The learned potential PET-MAD, relaxations and nudged elastic bands for an interstitial's hops, then single points of the smaller cell in PET-OMat (57 atoms, at least 38 paths, minima and saddles relaxed again with 281 atoms): 3.7 h on 16 vCPUs (AMD EPYC)."]}}